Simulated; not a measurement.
{"formula": "MgF2", "space_group": "P4_2/mnm", "property": "a dopant's or impurity's charge states, levels and formation energy", "of": {"defect": "B on F's site"}, "series": ["Guests on F's site in MgF2 (P4_2/mnm)", "B on F's site in different crystals"], "results": {"r²SCAN": {"method": {"name": "r²SCAN supercell at one k-point, searched from several starting structures in PBEsol, corrected for its size, and set against HSE06's band edges", "program": "VASP 6.6.1 for the supercells and the alignment of the band edges, and our DFT code for the host's permittivities, gap in HSE06 and competing phases, with our own scripts for the search, the relaxations and the size correction", "known_error": "As it's run here, against 16 measured levels of s and p elements on a site (12 in Si or Ge), this method was 0.09 eV off on average, or 7% of the gap (34% at worst), where guessing mid-gap is 31% off. That passed our mark. It gave no value for 2 more. The tests of the method as it's run here weren't blind: the calculation, and our rules for which values count, were refined after results on those cases had been seen, though nothing was fitted to them. Formation energies were checked only for 8 interstitial 3d metals in Si, and were 0.43 eV (16%) from measured ones on average, and mostly too low.", "formation_energies": "They are VASP's, and aren't shifted to our DFT code's, since no repeat in that code gave one. Only one of the host's elements is set by our DFT code's formation energy of the host. VASP's PAW files here are lighter, and on 247 binary compounds such files' formation energies differed from our DFT code's by 2% on average, but by up to 0.6 eV an ion in oxides."}, "values": {"stable_charges": null, "transition_levels": null, "formation_energy_with_fermi_level_at_valence_band_top_eV": null, "formation_energy_with_fermi_level_in_mid_gap_eV": null}}, "HSE06": {"method": {"name": "HSE06 supercell at one k-point, with the atoms relaxed from where r²SCAN left them after a search in PBEsol, and also from where the other hybrid did, and corrected for its size", "program": "Our DFT code, after the semilocal runs in VASP 6.6.1, with our own scripts for the search, the relaxations and the size correction", "known_error": "As it's run here, against 18 measured levels of s and p elements on a site (13 in Si or Ge), this method was 0.08 eV off on average, or 9% of the gap (36% at worst), and mostly too high, where guessing mid-gap is 32% off. That passed our mark. The tests of the method as it's run here weren't blind: the calculation, and our rules for which values count, were refined after results on those cases had been seen, though nothing was fitted to them."}, "values": {"stable_charges": null, "transition_levels": null}}, "DD-RSH-CAM": {"method": {"name": "DD-RSH-CAM supercell at one k-point, with the atoms relaxed from where r²SCAN left them after a search in PBEsol, and corrected for its size", "program": "Our DFT code, after the semilocal runs in VASP 6.6.1, with our own scripts for the search, the relaxations and the size correction", "known_error": "As it's run here, against 16 measured levels of s and p elements on a site (13 in Si or Ge), this method was 0.10 eV off on average, or 10% of the gap (42% at worst), and mostly too high, where guessing mid-gap is 31% off. That passed our mark. It gave no value for 2 more. The tests of the method as it's run here weren't blind: the calculation, and our rules for which values count, were refined after results on those cases had been seen, though nothing was fitted to them."}, "values": {"stable_charges": null, "transition_levels": null}}}, "explaining_quantities": {"about": "These are for the first supercell, and the charges that came out stable, except those whose energy is only an estimate. Each functional relaxes from the last one's structure, and stops once it's predicted to gain under 8 meV more (16 in r²SCAN, after its first step), so distances may be a few hundredths of an Å off its own minimum, or still the last one's. One k-point can split bonds that should be equal, by as much as 6% for a soft centre in a narrow gap, and so a splitting of that size doesn't show a real distortion. A guest's move off its site may be false too. Orbitals are Kohn–Sham ones at the supercell's one k-point, which misses the band edges, and count from that functional's own valence-band top with no correction for the cell's charge, so they aren't transition levels. The nearest atoms needn't all be bonded.", "host_band_edges_on_r²SCAN's_structure_with_the_mean_potentials_aligned": {"r²SCAN": {"valence_band_top_eV": 0.0, "conduction_band_bottom_eV": 8.05}, "HSE06": {"valence_band_top_eV": -1.13, "conduction_band_bottom_eV": 8.34}}, "r²SCAN": {"moments_and_shares": "within VASP's atomic spheres", "nearest_atoms_of_the_replaced_atom_Å": {"Mg": [1.98, 1.99, 1.99]}, "by_charge": {"+4": {"is_settled": false, "no_atom_moved_in_this_functional": true, "nearest_atoms_Å": {"F": [1.38, 1.4, 1.44, 1.44]}, "guest_off_its_site_Å": 1.76, "largest_move_of_a_host_atom_Å": 2.26, "the_cell's_moment_μB": 0, "highest_filled_orbital": {"eV": -0.14, "percent_on_the_guest": 0}, "lowest_empty_orbital": {"eV": 7.67, "percent_on_the_guest": 2}}, "+2": {"is_settled": false, "nearest_atoms_Å": {"F": [1.48, 1.52, 1.52]}, "guest_off_its_site_Å": 1.65, "largest_move_of_a_host_atom_Å": 1.06, "the_cell's_moment_μB": 0, "highest_filled_orbital": {"eV": 3.08, "percent_on_the_guest": 53}, "lowest_empty_orbital": {"eV": 8.45, "percent_on_the_guest": 5}}, "0": {"is_settled": false, "no_atom_moved_in_this_functional": true, "nearest_atoms_Å": {"Mg": [2.2, 2.26, 2.26]}, "guest_off_its_site_Å": 0.11, "largest_move_of_a_host_atom_Å": 0.33, "the_cell's_moment_μB": 2, "moment_on_the_guest_μB": 0.79, "highest_filled_orbital": {"eV": 4.57}, "lowest_empty_orbital": {"eV": 6.47, "percent_on_the_guest": 79}}, "-1": {"is_settled": false, "nearest_atoms_Å": {"Mg": [2.17, 2.21, 2.21]}, "guest_off_its_site_Å": 0.52, "largest_move_of_a_host_atom_Å": 0.32, "the_cell's_moment_μB": 3, "moment_on_the_guest_μB": 1.01, "highest_filled_orbital": {"eV": 6.11}, "lowest_empty_orbital": {"eV": 8.04, "percent_on_the_guest": 49}}, "-2": {"is_settled": false, "nearest_atoms_Å": {"Mg": [2.21, 2.31, 2.37, 2.37, 2.65], "F": [2.72, 2.75, 2.76]}, "guest_off_its_site_Å": 1.24, "largest_move_of_a_host_atom_Å": 0.77, "the_cell's_moment_μB": 2, "moment_on_the_guest_μB": 0.64, "highest_filled_orbital": {"eV": 6.24, "percent_on_the_guest": 52}, "lowest_empty_orbital": {"eV": 7.86, "percent_on_the_guest": 47}}}}, "HSE06": {"moments_and_shares": "Hirshfeld's and Voronoi's, in our DFT code", "nearest_atoms_of_the_replaced_atom_Å": {"Mg": [1.98, 1.99, 1.99]}, "by_charge": {"+4": {"is_settled": false, "nearest_atoms_Å": {"F": [1.37, 1.39, 1.43, 1.43]}, "guest_off_its_site_Å": 1.76, "largest_move_of_a_host_atom_Å": 2.25, "the_cell's_moment_μB": 0, "highest_filled_orbital": {"eV": -0.14, "percent_on_the_guest": 0}, "lowest_empty_orbital": {"eV": 9.2, "percent_on_the_guest": 1}}, "+2": {"is_settled": false, "nearest_atoms_Å": {"F": [1.48, 1.51, 1.51]}, "guest_off_its_site_Å": 1.66, "largest_move_of_a_host_atom_Å": 1.06, "the_cell's_moment_μB": 0, "highest_filled_orbital": {"eV": 3.6, "percent_on_the_guest": 52}, "lowest_empty_orbital": {"eV": 9.86, "percent_on_the_guest": 3}}, "0": {"is_settled": false, "no_atom_moved_in_this_functional": true, "nearest_atoms_Å": {"Mg": [2.2, 2.26, 2.26]}, "guest_off_its_site_Å": 0.11, "largest_move_of_a_host_atom_Å": 0.33, "the_cell's_moment_μB": 2, "moment_on_the_guest_μB": 1.22, "highest_filled_orbital": {"eV": 5.17, "percent_on_the_guest": 68}, "lowest_empty_orbital": {"eV": 7.97, "percent_on_the_guest": 70}}, "-1": {"is_settled": false, "nearest_atoms_Å": {"Mg": [2.16, 2.19, 2.19]}, "guest_off_its_site_Å": 0.55, "largest_move_of_a_host_atom_Å": 0.32, "the_cell's_moment_μB": 3, "moment_on_the_guest_μB": 1.68, "highest_filled_orbital": {"eV": 6.63, "percent_on_the_guest": 65}, "lowest_empty_orbital": {"eV": 9.26, "percent_on_the_guest": 47}}, "-2": {"is_settled": false, "nearest_atoms_Å": {"Mg": [2.21, 2.31, 2.35, 2.37, 2.63], "F": [2.7, 2.74, 2.75]}, "guest_off_its_site_Å": 1.26, "largest_move_of_a_host_atom_Å": 0.76, "the_cell's_moment_μB": 2, "moment_on_the_guest_μB": 1.05, "highest_filled_orbital": {"eV": 6.9, "percent_on_the_guest": 48}, "lowest_empty_orbital": {"eV": 9.2, "percent_on_the_guest": 44}}}}, "DD-RSH-CAM": {"moments_and_shares": "Hirshfeld's and Voronoi's, in our DFT code", "nearest_atoms_of_the_replaced_atom_Å": {"Mg": [1.99, 1.99, 1.99]}, "by_charge": {"+4": {"is_settled": false, "nearest_atoms_Å": {"F": [1.35, 1.37, 1.4, 1.4]}, "guest_off_its_site_Å": 1.77, "largest_move_of_a_host_atom_Å": 2.25, "the_cell's_moment_μB": 0, "highest_filled_orbital": {"eV": -0.13, "percent_on_the_guest": 0}, "lowest_empty_orbital": {"eV": 13.92, "percent_on_the_guest": 1}}, "+2": {"is_settled": false, "nearest_atoms_Å": {"F": [1.45, 1.46, 1.46]}, "guest_off_its_site_Å": 1.67, "largest_move_of_a_host_atom_Å": 1.12, "the_cell's_moment_μB": 0, "highest_filled_orbital": {"eV": 5.83, "percent_on_the_guest": 54}, "lowest_empty_orbital": {"eV": 14.66, "percent_on_the_guest": 2}}, "0": {"is_settled": false, "nearest_atoms_Å": {"Mg": [2.23, 2.27, 2.27]}, "guest_off_its_site_Å": 0.11, "largest_move_of_a_host_atom_Å": 0.35, "the_cell's_moment_μB": 2, "moment_on_the_guest_μB": 1.24, "highest_filled_orbital": {"eV": 6.61, "percent_on_the_guest": 70}, "lowest_empty_orbital": {"eV": 12.87, "percent_on_the_guest": 67}}, "-1": {"is_settled": false, "nearest_atoms_Å": {"Mg": [2.19, 2.22, 2.22]}, "guest_off_its_site_Å": 0.51, "largest_move_of_a_host_atom_Å": 0.32, "the_cell's_moment_μB": 3, "moment_on_the_guest_μB": 1.71, "highest_filled_orbital": {"eV": 8.59, "percent_on_the_guest": 67}, "lowest_empty_orbital": {"eV": 14.28, "percent_on_the_guest": 42}}, "-2": {"is_settled": false, "nearest_atoms_Å": {"Mg": [2.23, 2.31, 2.37, 2.38, 2.68], "F": [2.71, 2.74, 2.76]}, "guest_off_its_site_Å": 1.2, "largest_move_of_a_host_atom_Å": 0.73, "the_cell's_moment_μB": 2, "moment_on_the_guest_μB": 1.07, "highest_filled_orbital": {"eV": 9.03, "percent_on_the_guest": 50}, "lowest_empty_orbital": {"eV": 14.09, "percent_on_the_guest": 40}}, "-3": {"is_settled": false, "nearest_atoms_Å": {"Mg": [2.2, 2.28, 2.33, 2.37, 2.59, 2.62]}, "guest_off_its_site_Å": 1.39, "largest_move_of_a_host_atom_Å": 0.94, "the_cell's_moment_μB": 1, "moment_on_the_guest_μB": 0.5, "highest_filled_orbital": {"eV": 9.22, "percent_on_the_guest": 48}, "lowest_empty_orbital": {"eV": 14.04, "percent_on_the_guest": 37}}, "-4": {"is_settled": false, "nearest_atoms_Å": {"Mg": [2.17, 2.27, 2.27, 2.29, 2.31, 2.34]}, "guest_off_its_site_Å": 1.38, "largest_move_of_a_host_atom_Å": 0.98, "the_cell's_moment_μB": 0, "highest_filled_orbital": {"eV": 9.33, "percent_on_the_guest": 47}, "lowest_empty_orbital": {"eV": 15.04, "percent_on_the_guest": 3}}}}}, "structure": {"host": {"relaxed_in": "r²SCAN", "relaxed_by": "our DFT code", "cell": {"a": 4.619, "c": 3.045}, "sites": [["Mg", "2a", 0, 0, 0], ["F", "4f", 0.303, 0.303, 0]], "starting_structure": "a measured one from the Crystallography Open Database"}, "defect_in_r²SCAN": {"supercell_vectors_Å": [[9.239, 0.0, -3.045], [0.0, 4.619, -9.134], [4.619, 9.239, 0.0]], "the_16_nearest_atoms_from_the_guest_by_charge_Å": {"+4, not settled": [["F", -0.68, 0.9, -0.8], ["F", -0.88, -0.68, 0.85], ["F", 0.73, -1.02, -0.71], ["F", 1.03, 0.73, 0.7], ["Mg", 0.13, -2.59, 1.05], ["F", 1.63, 0.95, -2.1], ["Mg", 0.17, 2.65, 1.07], ["F", -0.81, 1.55, 2.37], ["F", 1.08, -1.42, 2.35], ["Mg", 2.86, 0.13, -0.81], ["F", -0.81, -3.06, -0.6], ["Mg", 0.19, 2.4, -2.19], ["F", 1.06, 3.11, -0.57], ["Mg", -2.23, 0.17, 2.48], ["Mg", 0.12, -2.55, -2.22], ["F", -3.19, 0.96, 0.92]], "+2, not settled": [["F", 0.2, -1.47, 0.01], ["F", 0.93, 0.34, 1.15], ["F", 0.89, 0.34, -1.19], ["Mg", -0.51, 1.96, 1.51], ["Mg", -0.51, 1.95, -1.58], ["Mg", -2.77, -0.54, -0.02], ["F", 0.39, 2.8, -0.03], ["F", -1.91, -1.45, -1.57], ["F", -1.99, -1.49, 1.56], ["Mg", 2.88, -0.74, -0.03], ["Mg", -0.54, -2.83, 1.57], ["Mg", -0.54, -2.83, -1.64], ["F", -1.31, 0.92, 2.97], ["F", -1.31, 0.89, -3.03], ["F", 0.37, -1.8, 3.0], ["F", 3.38, 1.02, -0.05]], "0, not settled": [["Mg", -1.55, -1.56, 0.01], ["Mg", 1.12, 1.1, 1.62], ["Mg", 1.12, 1.1, -1.62], ["F", 1.99, 1.95, 0.0], ["F", -0.49, -2.36, -1.52], ["F", -2.36, -0.54, -1.53], ["F", -0.5, -2.36, 1.54], ["F", -2.36, -0.53, 1.54], ["F", -0.37, 2.41, -1.54], ["F", -0.37, 2.41, 1.55], ["F", 2.44, -0.38, -1.54], ["F", 2.45, -0.38, 1.55], ["F", 0.12, 0.1, -3.09], ["F", 0.11, 0.09, 3.1], ["F", -2.67, 1.82, 0.01], ["F", 1.88, -2.68, 0.0]], "-1, not settled": [["Mg", -1.13, -1.85, 0.0], ["Mg", 1.4, 0.69, 1.56], ["Mg", 1.41, 0.69, -1.56], ["F", 0.11, 2.22, -1.68], ["F", 0.1, 2.22, 1.68], ["F", -2.1, -0.97, -1.6], ["F", -2.12, -0.97, 1.6], ["F", 2.37, 1.58, 0.01], ["Mg", -0.86, 2.76, 0.0], ["F", -2.46, 1.58, 0.01], ["F", -0.16, -2.73, 1.55], ["F", -0.14, -2.74, -1.54], ["F", 0.43, -0.28, 3.12], ["F", 0.45, -0.29, -3.12], ["F", 2.8, -0.74, -1.56], ["F", 2.8, -0.74, 1.58]], "-2, not settled": [["Mg", -0.52, -2.14, 0.16], ["Mg", 1.84, 0.26, -1.36], ["Mg", -0.37, 2.33, 0.16], ["Mg", 1.74, 0.18, 1.59], ["Mg", -2.36, 0.25, -1.19], ["F", 0.9, 2.0, -1.6], ["F", -1.64, -1.6, -1.53], ["F", 0.73, 1.88, 1.89], ["F", -1.6, -1.45, 1.85], ["F", -2.34, 1.64, 0.31], ["F", 2.87, 1.09, 0.2], ["Mg", -2.66, 0.23, 1.68], ["F", 0.99, -0.72, -2.97], ["F", 0.51, -3.06, -1.35], ["F", 0.94, -0.7, 3.23], ["F", 0.47, -3.05, 1.69]]}}}, "notes": {"on all the methods": ["Charges from +4 to −4 were calculated, in a supercell of 78 atoms whose images lie 9.7 Å apart. There, at one mean-value k-point, away from Γ, VASP relaxed 48 defect structures with PBEsol, and then, with r²SCAN, the best at each charge that the defect held. A relaxation stops, often at its first step in the second functional, once it is predicted to gain under 4 meV more in the first or 8 meV in the second (16 after its first step), and that gain is counted. One that runs out of steps may have up to 50 meV left. The size correction (after Kumagai and Oba) uses a static permittivity of 4.6 to 5.4 by axis.", "Only the nearest neighbours are listed, so longer bonds may be left out.", "Every value leaves out spin–orbit coupling, which in r²SCAN hardly changes the host's gap.", "The host was relaxed with its symmetry kept. On a coarser k-mesh that both codes took, VASP's gap with the supercell's PAW files differs from our DFT code's in HSE06 by −0.035 eV (−0.4%), and in DD-RSH-CAM by −0.087 eV (−0.6%). The conduction-band bottom is set by our DFT code's gap, so depths below it from VASP's cells would change by as much against VASP's own.", "DD-RSH-CAM's share of exact exchange comes from the electronic permittivity in r²SCAN, and wasn't made self-consistent. Fitted to the screening in the random-phase approximation on r²SCAN's bands, its inverse range is 1.53 Å⁻¹.", "The search can miss a lower structure. In the quickest 59 settled defects of a random sample, twelve further random starting structures at each charge that they held lowered the least energy at some Fermi level by over 0.1 eV in 8, in r²SCAN's first supercell, and by up to 1.3 eV (26% of that gap). This record's search had no such random structures.", "To scale any error here, 0.1 eV is 1.1% of this crystal's gap in HSE06. The tests and other runs of ours that the methods' notes cite mostly used earlier builds of the programs."], "on r²SCAN": ["The band edges are HSE06's, by our DFT code, 9.5 eV apart, with the top placed by VASP. Aligned by the mean electrostatic potential, HSE06's valence-band top lies 1.13 eV below r²SCAN's, and its conduction-band bottom 0.29 eV above r²SCAN's, whose gap is 8.05 eV with the supercell's settings. Unless it is said below, a deep level stays put while those edges move, so its depth changes by that edge's shift.", "The defect's levels aren't settled, since at a charge of +3 a rearrangement reached the far half of the cell. Started from the same rearrangement, the perfect supercell gains nothing that matters in PBEsol, so the rearrangement is the defect's own, and reaches too far for this cell.", "The study goes on without counting those runs of the defect, so none of the numbers below is settled. As the Fermi level rises through the gap, the defect's charge goes from +4 to +2, then 0, then −1, then −2. (+4/+2) lies 4.01 eV above the valence-band top and 5.46 eV below the conduction-band bottom. It takes more than one electron at once (negative U), and there the charge +3 lies 1.84 eV higher. (+2/0) lies 6.16 eV above the valence-band top and 3.30 eV below the conduction-band bottom. It takes more than one electron at once, but there the charge +1 lies 0.10 eV higher, so near that a negative U isn't shown. (0/−1) lies 7.77 eV above the valence-band top and 1.70 eV below the conduction-band bottom. (−1/−2) lies 9.27 eV above the valence-band top and 0.20 eV below the conduction-band bottom.", "At a charge of −2, with two unpaired electrons and 66% of the atoms' spin on one B, it has 5 Mg at 2.21 to 2.65 Å, where F had 3 Mg at 1.99 Å, and lies 1.2 Å off the site, and 2 F atoms have moved 0.6 to 0.8 Å away from the defect's site. At a charge of −1, with three unpaired electrons and 70% of the atoms' spin on one B, it has 3 Mg at 2.17 to 2.21 Å, where F had 3 Mg at 1.99 Å, and lies 0.5 Å off the site. At a charge of 0, with two unpaired electrons and 73% of the atoms' spin on one B, it has 3 Mg at 2.20 to 2.26 Å, where F had 3 Mg at 1.99 Å. At a charge of +2, it has 3 F at 1.48 to 1.52 Å, where F had 3 Mg at 1.99 Å (of which 3 Mg are now 2.53 to 2.82 Å away), and lies 1.7 Å off the site, and one Mg atom has moved 1.1 Å away from the defect's site. At a charge of +4, it has 4 F at 1.38 to 1.44 Å, where F had 3 Mg at 1.99 Å (of which 3 Mg are now 2.86 to 4.05 Å away), and lies 1.8 Å off the site, and one F atom has moved 2.3 Å towards the defect's site.", "Formation energy, not settled: 3.51 eV with the Fermi level in mid-gap (−13.98 eV at the valence-band top and 4.47 eV at the conduction-band bottom), under the conditions of growth that favour the defect most, with chemical potentials, counted from the elements at 0 K, of −0.27 eV for B and −5.76 eV for F, in equilibrium with solid MgB₂ from the Materials Project. Where the energy is below zero, the defect would form until it had moved the Fermi level.", "At a charge of 0 the defect can capture a hole from the valence-band top, which frees 6.07 eV. Its luminescence isn't settled, since its levels aren't, so these numbers are only for information. The atoms then move, by 5.8 amu^½ Å in mass-weighted distance, and give 2.50 eV to phonons, so the emission peaks at 3.57 eV. Of that relaxation, 0.68 eV is the correction for the cell's size, mostly for the ions' polarisation beyond it. The motion and its forces are only those within the cell. By the forces that set off that motion, the phonons' mean energy is 41 meV, and so the Huang–Rhys factor is 61. That makes the band 0.76 eV wide at half its height in the cold, and 0.93 eV at 300 K. The two states' parabolas cross 1.3 eV up, which is the classical barrier to capture without light. Any error in HSE06's gap passes into these energies. This capture is at the level (+1/0), 6.07 eV above the valence-band top and 3.40 eV below the conduction-band bottom. That isn't among the levels above, since the state at a charge of +1 misses being stable by 0.10 eV where it comes nearest. In that state, with one unpaired electron and 67% of the atoms' spin on one B, it has 1 F at 1.44 Å, where F had 3 Mg at 1.99 Å (of which 3 Mg are now 2.25 to 2.81 Å away), and lies 1.0 Å off the site.", "At a charge of +4 and +3 at least one starting structure didn't settle, or moved atoms too far out for this cell, and is left out. That near the conduction-band bottom, and at so high a charge, (−1/−2) may not lie in the gap at all, given the error of the correction for the cell's size.", "These further numbers aren't settled. Another state at a charge of +3 isn't counted, since a rearrangement reached the far half of the cell. If it is counted, then by r²SCAN's own states, at +4, +3, +2, +1, 0, −1, −2, −3 and −4, the uncounted state at a charge of +3 misses being stable by 0.25 eV.", "The chemical potentials rest on energies at 0 K in r²SCAN, by our DFT code, of the elements, the host and any competing phases, each relaxed within its symmetry and searched for lower magnetic states in small cells. Those phases were picked from lists of known and predicted crystals by earlier calculations and learned potentials' estimates, so one may have been missed. Unmeasured cells that seem to be only the host with a little of the guest weren't counted.", "The formation energy depends only on the difference between the two chemical potentials, and other pairs may give the same."], "on HSE06": ["The defect's levels aren't settled, since at a charge of +3 a rearrangement reached the far half of the cell. Started from the same rearrangement, the perfect supercell gains nothing that matters in PBEsol, so the rearrangement is the defect's own, and reaches too far for this cell. The study goes on without counting those runs of the defect, so none of the numbers below is settled.", "Our DFT code then relaxed the perfect cell and eleven of the defect's structures in HSE06, on the same lattice. The perfect cell's atoms hardly moved. The valence-band top and the gap of 9.47 eV are HSE06's by our DFT code for the crystal's own cell, whose atoms were relaxed likewise, but on a k-mesh and with its symmetry kept. That hardly changed the gap.", "At each structure's end our DFT code searched for a lower electronic state, with the net spin free. The atoms were held in that search, so it can miss a state that is lower only once they have moved. For the states that count it found none more than 0.03 eV lower.", "At a charge of −4 the defect was also relaxed from the structure and spin that it has in DD-RSH-CAM, which gave the state that counts, whose gain on relaxing is from there.", "As the Fermi level rises through the gap, the defect's charge goes from +4 to +2, then 0, then −1, then −2. (+4/+2) lies 4.26 eV above the valence-band top and 5.21 eV below the conduction-band bottom. It takes more than one electron at once (negative U), and there the charge +3 lies 1.72 eV higher. (+2/0) lies 6.41 eV above the valence-band top and 3.05 eV below the conduction-band bottom. It takes more than one electron at once (negative U), and there the charge +1 lies 0.13 eV higher. (0/−1) lies 7.74 eV above the valence-band top and 1.73 eV below the conduction-band bottom. (−1/−2) lies 9.19 eV above the valence-band top and 0.28 eV below the conduction-band bottom.", "Counting from the valence-band top, the study from r²SCAN's energies, in the same gap, has (+4/+2) at 4.01 eV; (+2/0) at 6.16 eV; (0/−1) at 7.77 eV; (−1/−2) at 9.27 eV.", "At a charge of −2, with two unpaired electrons and 52% of the atoms' spin on one B, it has 5 Mg at 2.21 to 2.63 Å, where F had 3 Mg at 1.99 Å, and lies 1.3 Å off the site, and 2 F atoms have moved 0.6 to 0.8 Å away from the defect's site. At a charge of −1, with three unpaired electrons and 56% of the atoms' spin on one B, it has 3 Mg at 2.16 to 2.19 Å, where F had 3 Mg at 1.99 Å, and lies 0.5 Å off the site. At a charge of 0, with two unpaired electrons and 61% of the atoms' spin on one B, it has 3 Mg at 2.20 to 2.26 Å, where F had 3 Mg at 1.99 Å. At a charge of +2, it has 3 F at 1.48 to 1.51 Å, where F had 3 Mg at 1.99 Å (of which 3 Mg are now 2.52 to 2.81 Å away), and lies 1.7 Å off the site, and one Mg atom has moved 1.1 Å away from the defect's site. At a charge of +4, it has 4 F at 1.37 to 1.43 Å, where F had 3 Mg at 1.99 Å (of which 3 Mg are now 2.86 to 4.04 Å away), and lies 1.8 Å off the site, and one F atom has moved 2.3 Å towards the defect's site.", "The defect's own relaxation in HSE06 gained 0.02 eV at +4, 0.03 eV at +3, 0.02 eV at +2, 0.01 eV at +1, 0.00 eV at 0, 0.02 eV at −1, 0.01 eV at −2, 0.01 eV at −3 and 0.19 eV at −4.", "At a charge of 0 the defect can capture a hole from the valence-band top, which frees 6.28 eV. Its luminescence isn't settled, since its levels aren't, so these numbers are only for information. The atoms then move, by 5.7 amu^½ Å in mass-weighted distance, and give 2.78 eV to phonons, so the emission peaks at 3.50 eV. Of that relaxation, 0.70 eV is the correction for the cell's size, mostly for the ions' polarisation beyond it. The motion and its forces are only those within the cell. By the forces that set off that motion, the phonons' mean energy is 40 meV, and so the Huang–Rhys factor is 69. That makes the band 0.79 eV wide at half its height in the cold, and 0.98 eV at 300 K. The two states' parabolas cross 1.1 eV up, which is the classical barrier to capture without light. Any error in HSE06's gap passes into these energies. This capture is at the level (+1/0), 6.28 eV above the valence-band top and 3.18 eV below the conduction-band bottom. That isn't among the levels above, since the state at a charge of +1 misses being stable by 0.13 eV where it comes nearest. In that state, with one unpaired electron and 56% of the atoms' spin on one B, it has 1 F at 1.43 Å, where F had 3 Mg at 1.99 Å (of which 3 Mg are now 2.23 to 2.84 Å away), and lies 1.0 Å off the site.", "At a charge of +4 and +3 at least one starting structure didn't settle, or moved atoms too far out for this cell, and is left out. That near the conduction-band bottom, and at so high a charge, (−1/−2) may not lie in the gap at all, given the error of the correction for the cell's size.", "These further numbers aren't settled. Another state at a charge of +3 isn't counted, since a rearrangement reached the far half of the cell before the hybrid's own relaxation. If it is counted, then by HSE06's own states, at +4, +3, +2, +1, 0, −1, −2, −3 and −4, the uncounted state at a charge of +3 misses being stable by 0.36 eV."], "on DD-RSH-CAM": ["The defect's levels aren't settled, since at a charge of +3 a rearrangement reached the far half of the cell. Started from the same rearrangement, the perfect supercell gains nothing that matters in PBEsol, so the rearrangement is the defect's own, and reaches too far for this cell. The study goes on without counting those runs of the defect, so none of the numbers below is settled.", "Our DFT code then relaxed the perfect cell and ten of the defect's structures in DD-RSH-CAM, on the same lattice. The perfect cell's atoms moved by up to 0.01 Å, which gained 0.03 eV, and the defect's structures were given the same moves beforehand. The valence-band top and the gap of 14.21 eV are DD-RSH-CAM's by our DFT code for the crystal's own cell, whose atoms were relaxed likewise, but on a k-mesh and with its symmetry kept. That widened the gap by 0.01 eV. DD-RSH-CAM's share of exact exchange falls from 100% at short range to 51% at long range, which is the inverse of the crystal's electronic permittivity, and is half way between at 0.3 Å.", "At each structure's end our DFT code searched for a lower electronic state, with the net spin free. The atoms were held in that search, so it can miss a state that is lower only once they have moved. For the states that count it found none more than 0.03 eV lower.", "As the Fermi level rises through the gap, the defect's charge goes from +4 to +2, then 0, then −1, then −2, then −3, then −4. (+4/+2) lies 7.85 eV above the valence-band top and 6.37 eV below the conduction-band bottom. It takes more than one electron at once (negative U), and there the charge +3 lies 1.60 eV higher. (+2/0) lies 9.79 eV above the valence-band top and 4.43 eV below the conduction-band bottom. It takes more than one electron at once (negative U), and there the charge +1 lies 0.19 eV higher. (0/−1) lies 11.20 eV above the valence-band top and 3.01 eV below the conduction-band bottom. (−1/−2) lies 12.91 eV above the valence-band top and 1.31 eV below the conduction-band bottom. (−2/−3) lies 13.28 eV above the valence-band top and 0.94 eV below the conduction-band bottom. (−3/−4) lies 13.66 eV above the valence-band top and 0.56 eV below the conduction-band bottom.", "Counting from the valence-band top, the study from r²SCAN's energies, in HSE06's gap of 9.5 eV, has (+4/+2) at 4.01 eV; (+2/0) at 6.16 eV; (0/−1) at 7.77 eV; (−1/−2) at 9.27 eV. That puts (+4/+2) 5.46 eV, (+2/0) 3.30 eV, (0/−1) 1.70 eV and (−1/−2) 0.20 eV below HSE06's conduction-band bottom.", "At a charge of −4, it has 6 Mg at 2.17 to 2.34 Å, where F had 3 Mg at 1.99 Å, and lies 1.4 Å off the site, and 4 F atoms have moved 0.7 to 1.0 Å away from the defect's site. At a charge of −3, with one unpaired electron and 50% of the atoms' spin on one B, it has 6 Mg at 2.20 to 2.62 Å, where F had 3 Mg at 1.99 Å, and lies 1.4 Å off the site, and one F atom has moved 0.9 Å away from the defect's site. At a charge of −2, with two unpaired electrons and 54% of the atoms' spin on one B, it has 5 Mg at 2.23 to 2.68 Å and 1 F at 2.71 Å, where F had 3 Mg at 1.99 Å and 1 F at 2.81 Å, and lies 1.2 Å off the site, and 2 F atoms have moved 0.6 to 0.7 Å away from the defect's site. At a charge of −1, with three unpaired electrons and 57% of the atoms' spin on one B, it has 3 Mg at 2.19 to 2.22 Å, where F had 3 Mg at 1.99 Å, and lies 0.5 Å off the site. At a charge of 0, with two unpaired electrons and 62% of the atoms' spin on one B, it has 3 Mg at 2.23 to 2.27 Å, where F had 3 Mg at 1.99 Å.", "The defect's own relaxation in DD-RSH-CAM gained 0.29 eV at +4, 0.27 eV at +3, 0.13 eV at +2, 0.09 eV at +1, 0.02 eV at 0, 0.02 eV at −1, 0.06 eV at −2, 0.15 eV at −3 and 0.24 eV at −4.", "At a charge of 0 the defect can capture a hole from the valence-band top, which frees 9.60 eV. Its luminescence isn't settled, since its levels aren't, so these numbers are only for information. The atoms then move, by 5.9 amu^½ Å in mass-weighted distance, and give 3.06 eV to phonons, so the emission peaks at 6.54 eV. Of that relaxation, 0.75 eV is the correction for the cell's size, mostly for the ions' polarisation beyond it. The motion and its forces are only those within the cell. By the forces that set off that motion, the phonons' mean energy is 42 meV, and so the Huang–Rhys factor is 72. That makes the band 0.85 eV wide at half its height in the cold, and 1.03 eV at 300 K. The two states' parabolas cross 3.5 eV up, which is the classical barrier to capture without light. Any error in DD-RSH-CAM's gap passes into these energies. This capture is at the level (+1/0), 9.60 eV above the valence-band top and 4.61 eV below the conduction-band bottom. That isn't among the levels above, since the state at a charge of +1 misses being stable by 0.19 eV where it comes nearest. In that state, with one unpaired electron and 56% of the atoms' spin on one B, it has 1 F at 1.39 Å, where F had 3 Mg at 1.99 Å (of which 3 Mg are now 2.25 to 2.99 Å away), and lies 1.1 Å off the site.", "At a charge of +4 and +3 at least one starting structure didn't settle, or moved atoms too far out for this cell, and is left out.", "These further numbers aren't settled. Another state at a charge of +3 isn't counted, since a rearrangement reached the far half of the cell before the hybrid's own relaxation. If it is counted, then by DD-RSH-CAM's own states, at +4, +3, +2, +1, 0, −1, −2, −3 and −4, the uncounted state at a charge of +3 misses being stable by 0.41 eV."]}, "run_times": ["HSE06 single point, with a search for lower states, in our DFT code, 2 runs (78 atoms): 225 to 371 s each on 8 vCPUs (AMD EPYC).", "HSE06 relaxation, with a search for lower states, in our DFT code, 12 runs (78 atoms): 119 to 1,716 s each on 8 vCPUs (AMD EPYC, Intel Xeon).", "HSE06 band edges of the host in our DFT code (6 atoms): 5 s on 16 vCPUs (AMD EPYC).", "HSE06 relaxation of the host's own cell in our DFT code (6 atoms): 10 s on 8 vCPUs (AMD EPYC).", "HSE06 band edges of the host in our DFT code (6 atoms): 11 s on 8 vCPUs (AMD EPYC).", "DD-RSH-CAM single point, with a search for lower states, in our DFT code, 2 runs (78 atoms): 546 to 1,608 s each on 8 vCPUs (AMD EPYC, Intel Xeon).", "DD-RSH-CAM relaxation, with a search for lower states, in our DFT code, 12 runs (78 atoms): 270 to 3,590 s each on 8 vCPUs (AMD EPYC, Intel Xeon).", "DD-RSH-CAM band edges of the host in our DFT code (6 atoms): 10 s on 16 vCPUs (AMD EPYC).", "DD-RSH-CAM relaxation of the host's own cell in our DFT code (6 atoms): 80 s on 8 vCPUs (Intel Xeon).", "DD-RSH-CAM band edges of the host in our DFT code (6 atoms): 14 s on 8 vCPUs (AMD EPYC)."]}